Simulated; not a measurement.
{"formula": "Cu2MgO4", "space_group": "I4_1/a", "property": "Seebeck coefficient against doping and temperature", "of": {"carriers": "holes"}, "method": {"name": "Boltzmann equation at a constant relaxation time, on r²SCAN's bands with spin–orbit coupling", "program": "The DFT code and BoltzTraP2 26.3.1", "known_error": "In our tests on 18 doped crystals with gaps under 1 eV in r²SCAN, it missed 76 measured coefficients by 24 μV/K in the median, and nine in ten by under 100."}, "notes": ["BoltzTraP2 interpolated the bands from 105 k-points that symmetry leaves distinct, and misses further points near the edges by about 1 meV.", "Each mass is that of one parabolic band with as many holes and the same conductivity or Seebeck coefficient. Those are of the holes alone, and count the undoped crystal's own among them.", "The values without an axis are for grains of all orientations side by side.", "While one sign of carrier conducts, the coefficient depends on how the relaxation time changes with energy, and not on its length. The second set of values has scattering in proportion to the density of states, which in doped crystals missed measurements by more, nearly always falling short, and sometimes had the wrong sign.", "Doping only moves the Fermi level in the static crystal's bands, which is crude at 10²¹ per cm³. Phonon drag and polarons are left out, and whether the crystal can be so doped or so heated isn't calculated.", "The remaining notes are on the crystal's structure and ground state.", "In our tests on oxides and fluorides of Cu or Ag that is beyond divalent, the gap in r²SCAN was typically 45 to 65% narrower than HSE06's, which may itself be too wide."], "caution": "Some of these results are doubtful; see the notes after them.", "values": {"net_doping_per_cm3": [1e+18, 1e+19, 1e+20, 1e+21], "seebeck_coefficient_microvolt_per_K": {"300 K": [784, 586, 388, 196], "600 K": [755, 635, 437, 238], "900 K": [-331, 183, 458, 269]}, "seebeck_coefficient_with_scattering_by_density_of_states_microvolt_per_K": {"300 K": [724, 526, 329, 150], "600 K": [221, 605, 416, 222], "900 K": [-538, -445, 376, 257]}, "seebeck_coefficient_by_axis_microvolt_per_K": {"a": {"300 K": [794, 596, 398, 207], "600 K": [749, 646, 448, 249], "900 K": [-347, 158, 467, 278]}, "c": {"300 K": [768, 570, 372, 179], "600 K": [766, 614, 415, 215], "900 K": [-277, 254, 438, 245]}}, "conductivity_over_relaxation_time_1e18_per_ohm_m_s": {"300 K": [0.0055, 0.055, 0.54, 5.0], "600 K": [0.0038, 0.036, 0.36, 3.4], "900 K": [0.055, 0.047, 0.27, 2.6]}, "conductivity_over_relaxation_time_by_axis_1e18_per_ohm_m_s": {"a": {"300 K": [0.005, 0.05, 0.5, 4.7], "600 K": [0.0039, 0.036, 0.36, 3.5], "900 K": [0.063, 0.052, 0.29, 2.8]}, "c": {"300 K": [0.0063, 0.063, 0.62, 5.6], "600 K": [0.0037, 0.036, 0.36, 3.3], "900 K": [0.038, 0.038, 0.24, 2.3]}}, "undoped_seebeck_coefficient_microvolt_per_K": {"600 K": -477, "900 K": -376}, "undoped_seebeck_coefficient_with_scattering_by_density_of_states_microvolt_per_K": {"600 K": -782, "900 K": -535}, "undoped_seebeck_coefficient_by_axis_microvolt_per_K": {"a": {"600 K": -527, "900 K": -388}, "c": {"600 K": -298, "900 K": -334}}, "undoped_conductivity_over_relaxation_time_1e18_per_ohm_m_s": {"600 K": 0.0019, "900 K": 0.06}, "undoped_conductivity_over_relaxation_time_by_axis_1e18_per_ohm_m_s": {"a": {"600 K": 0.0022, "900 K": 0.069}, "c": {"600 K": 0.0012, "900 K": 0.041}}, "undoped_carriers_of_each_sign_per_cm3": {"600 K": 1.1e+17, "900 K": 3.7e+18}, "fermi_level_below_the_valence_band_top_eV": {"300 K": [-0.18, -0.12, -0.06, 0.01], "600 K": [-0.41, -0.29, -0.17, -0.05], "900 K": [-0.55, -0.47, -0.3, -0.12]}, "conductivity_mass_in_electron_masses": {"300 K": [5.1, 5.1, 5.2, 5.6], "600 K": [7.8, 7.8, 7.8, 8.2], "900 K": [10, 10, 10, 11]}, "seebeck_mass_in_electron_masses": {"300 K": [9.5, 9.5, 9.5, 9.3], "600 K": [7.0, 7.0, 7.0, 6.6], "900 K": [5.9, 5.9, 5.9, 5.7]}, "highest_power_factor_over_relaxation_time_1e10_W_per_m_K2_s": {"300 K": 19, "600 K": 19, "900 K": 19}, "doping_at_that_power_factor_per_cm3": {"300 K": 1e+21, "600 K": 1e+21, "900 K": 1e+21}, "seebeck_coefficient_at_that_power_factor_microvolt_per_K": {"300 K": 196, "600 K": 238, "900 K": 269}, "gap_of_these_bands_eV": 0.92}, "structure": {"origin_choice": 2, "cell": {"a": 5.368, "c": 9.313}, "sites": [["Cu", "8c", 0, 0, 0], ["Mg", "4b", 0, 0.25, 0.625], ["O", "16f", 0.1569, 0.0468, 0.8272]], "relaxed_in": "r²SCAN", "starting_structure": "a calculated one from the Alexandria database"}, "ground_state": {"method": "r²SCAN", "program": "dft", "energy_above_hull_meV_per_atom": 12, "magnetic_order": "none"}, "notes_on_the_results": {"notes": ["The undoped crystal's own electrons and holes change the coefficient by 10 μV/K or more up to 10¹⁸ per cm³ at 600 K and up to 10¹⁹ at 900 K, and the second set's often at heavier doping and lower temperature too. Those values, of which some even have their sign reversed, hang on the gap, and on giving electrons and holes the same relaxation time. r²SCAN usually makes a gap too narrow.", "The holes are so heavy that they may hop rather than move in bands, which the calculation assumes.", "The bands have a gap of 0.92 eV, against a gap of 0.92 eV without spin–orbit coupling.", "Within 0.3 eV of their top, the valence bands have maxima at a point near k = (0.15, 0.49, 0) (4 valleys), at the zone-boundary point k = (0, 0, 1) (one valley, 0.21 eV lower) and at a point near k = (0, 0, 0.33) (2 valleys, 0.24 eV lower). Here k is in the reciprocal axes of the conventional cell. Valleys with a barrier of under 15 meV between them count as one.", "The undoped values hang on the gap, and the coefficient above all on the assumption that electrons and holes have the same relaxation time. At 300 K the gap is too wide for the sums to give them.", "The highest power factor is sought among the dopings of 10¹⁷ to 10²¹ per cm³ that give the coefficient the carriers' own sign, and leave the Fermi level within 0.5 eV of the gap. At 300, 600 and 900 K it is still rising at one of those limits."]}, "run_times": {"this_property": ["r²SCAN+SOC single point with band energies, 2 runs (14 atoms, 128 k-points): 11 s (bands at 48 k-points) and 19 s (bands at 97 k-points) on 16 vCPUs (AMD EPYC).", "BoltzTraP2, band interpolation and Boltzmann transport (14 atoms, 14 bands, 105 irreducible k-points): 6 s on 4 vCPUs (AMD EPYC).", "BoltzTraP2, band interpolation and search for valleys (14 atoms, 14 bands, 105 irreducible k-points): 2 s on 4 vCPUs (AMD EPYC).", "Together these used 8.5 vCPU-minutes."]}}